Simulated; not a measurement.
{"step": "AlHI2* → AlI2* + H*", "face": "Ni₂Al₃(10-11)", "about": "Part of a network of reactions for the thermal atomic layer deposition of Ni2Al3 on itself. The slab was cut from the crystal at rev-vdW-DF2's lattice (a = 4.023, c = 4.895 Å), and is 8.5 Å thick, with its lowest 56% of atoms held and Al outermost. In rev-vdW-DF2 it had the lowest surface energy of 27 endings of 9 low-index faces that aren't polar, each in its smallest cell, at chemical potentials midway between those of the film's equilibria with its two neighbouring solids. In rev-vdW-DF2's tests of this slab with Cl, CO and an adatom, a finer k-mesh than the energies' moved an energy of adsorption by up to 0.01 eV (0.9%), a wider cell (where the site was the same) by 0.01 eV (0.9%), and more held layers by 0.04 eV (2.9%), where the percentages are of those energies' mean size.", "method": "Plane-wave PAW DFT in our DFT code. rev-vdW-DF2 made the structures and vibrations, from starts that learned potentials proposed, and r²SCAN+rVV10, optB88-vdW and RPBE are single points on those structures. optB88-vdW is close kin to rev-vdW-DF2, so their agreement shows little, and RPBE has no dispersion, so it binds large fragments too weakly. A star marks what is adsorbed. Each fragment is alone in its cell on a clean face, where a film that grows is crowded and rough. Energies are electronic, with no zero-point energy unless they say so. The slab is Al60Ni30, with its lowest 50 atoms held, in a cell of 1.21 nm² by 25 Å, with a dipole correction. Its k-mesh is 2×2 shifted for structures and 3×3 for energies, which are extrapolated from a Gaussian smearing of 0.2 eV. Each energy had a search for lower electronic states. rev-vdW-DF2's also tested for a magnet, and the other methods have spin only where it found one. Wavenumbers are with the slab held still, so by the reduced mass the stretch of a bond to one of its atoms is too low, by up to about half where that atom is much the lighter. Reactants and products are each at their lowest found, and apart, from runs that aren't among those timed here. Free molecules and solids were relaxed in rev-vdW-DF2 too, in cells and meshes of their own, and each method has one cutoff for them and the slab. Atoms count as bonded within 1.22 times the sum of their covalent radii plus 0.1 Å, and hollows of different stacking aren't told apart.", "search": "The learned potential PET-MAD began 18 scans and 40 guesses with the bonds half made, and refined the lowest, which it also tried at 24 other places. Another learned potential climbed from 32 copies of the lowest tops. DFT tried 4 of the lowest paths, and a lower one may exist. Moves between sites and conformers are taken to be faster than the step. One calculator jumped between all these structures, which is the likely cause of any warning on its trajectory's energy.", "known_errors": ["Against 15 barriers of small molecules on Ru, Rh, Ir and NiAl, derived from measurements (three are those of functionals that match molecular beams, one of them RPBE), the mean absolute error was 0.41 eV (46% of the mean size) in rev-vdW-DF2, 0.50 (55%) in r²SCAN+rVV10, 0.35 (39%) in optB88-vdW and 0.16 (18%) in RPBE. On average rev-vdW-DF2 put the 7 from the gas 0.56 eV (77%) too low, the 5 splittings on the surface 0.29 eV (31%) too low and the 3 recombinations 0.28 eV (22%) too high. In rev-vdW-DF2, 29 differences between them of over 0.2 eV (0.87 on average) were 58% off, and 86% had the right sign. So rev-vdW-DF2 missed our pass mark (0.2 eV and 25%, with differences under 50% off and 85% right in sign). RPBE met it. Trends between faces are barely tested. No measured case had a halogen, a precursor or a large ligand, or was on Mo or a silicide.", "In all 26 whole reactions that were checked against tabulated enthalpies (of metal halides, carbonyls and RuO₄), all four methods put the way from the gaseous precursor to the film too far uphill, by a mean 1.6 to 1.9 eV a molecule (47% to 57% of the mean size). Their spread doesn't show this error, and how it's shared among the steps is unknown.", "A random 162 steps were searched again on PET-MAD alone, about three times as hard and from another seed. In rev-vdW-DF2 its top was over 0.1 eV lower (about 14% of a typical barrier) in 24, and that much higher in 11. Only 10 of the lower ones were converged saddles that lead to the products, and those were at most 0.5 eV lower.", "As a test of the program alone, VASP made r²SCAN+rVV10 single points on the same structures for 1099 steps of smaller fragments without spin. Its barriers differed from our DFT code's by a mean 0.004 eV (0.6% of their mean size), and by at most 0.03."], "outcome": "The top is a saddle that was converged on DFT's forces, with a negative curvature along its mode. DFT relaxations from its two sides gave the structures before and after it. Those could stop at 0.05 eV/Å, so either may be a shelf and no true minimum.", "top_above_the_reactants_eV": {"rev-vdW-DF2": 0.53, "r²SCAN+rVV10": 0.6, "optB88-vdW": 0.53, "RPBE": 0.37, "range": "0.23 eV, 45% of their mean size (0.07 eV without RPBE)"}, "top_above_the_free_molecule_eV": {"rev-vdW-DF2": -2.18, "r²SCAN+rVV10": -2.22, "optB88-vdW": -2.25, "RPBE": -1.5, "range": "0.75 eV, 37% of their mean size (0.07 eV without RPBE)", "signs": "agree"}, "reaction_energy_eV": {"rev-vdW-DF2": 0.21, "r²SCAN+rVV10": 0.25, "optB88-vdW": 0.19, "RPBE": -0.01, "range": "0.26 eV, 158% of their mean size (0.06 eV without RPBE)", "signs": "too near zero to tell"}, "rates": {"about": "By transition-state theory, at kT/h over the highest in free energy of the top and the two sides, with no tunnelling, diffusion or count of equivalent paths. Where two fragments meet, a constant is per site, and is to be multiplied by both coverages. The adsorbate's atoms vibrate harmonically on a rigid slab, with imaginary modes and those under 50 cm⁻¹ raised to that, which understates the entropy of what is loosely bound.", "°C": [200, 300, 400], "forward": {"rev-vdW-DF2_zero_point_change_to_the_top_eV": -0.02, "rev-vdW-DF2_prefactor_over_the_top_at_300_°C_per_s": "4.1e+12", "log10_rate_constant_per_s": {"rev-vdW-DF2": [7.1, 8.1, 8.8], "r²SCAN+rVV10": [6.4, 7.5, 8.3], "optB88-vdW": [7.2, 8.1, 8.8], "RPBE": [8.8, 9.5, 10.0], "range": [2.4, 2.0, 1.7], "range_without_RPBE": [0.8, 0.6, 0.5]}}, "backward": {"rev-vdW-DF2_zero_point_change_to_the_top_eV": -0.01, "rev-vdW-DF2_prefactor_over_the_top_at_300_°C_per_s": "3.2e+12", "log10_rate_constant_per_s": {"rev-vdW-DF2": [9.1, 9.7, 10.1], "r²SCAN+rVV10": [8.9, 9.6, 10.0], "optB88-vdW": [9.0, 9.6, 10.0], "RPBE": [8.5, 9.2, 9.7], "range": [0.6, 0.5, 0.4], "range_without_RPBE": [0.2, 0.1, 0.1]}}, "from_the_gas": {"about": "Of an ideal gas that is trapped at every collision, and then either leaves or takes this step, on 15 sites a nm².", "collisions_per_site_and_s_at_10_Pa": [4800.0, 4400.0, 4000.0], "log10_chance_per_collision": {"rev-vdW-DF2": [0.0, 0.0, 0.0], "r²SCAN+rVV10": [0.0, 0.0, 0.0], "optB88-vdW": [0.0, 0.0, 0.0], "RPBE": [0.0, 0.0, 0.0], "range": [0.0, 0.0, 0.0], "range_without_RPBE": [0.0, 0.0, 0.0]}}}, "in_rev-vdW-DF2": {"apart": {"AlHI2*": "Al to 1 Al; I to 1 Al (×2)", "AlI2*": "Al to 2 Al; I to 1 Al", "H*": "H to 1 Al"}, "along_the_path": {"before": {"eV_against_the_top_on_the_structures_mesh": -0.45, "parting_Al1–H2_Å": 1.78, "bonded": "Al to 2 Al; H to 1 Al; I to 1 Al"}, "top": {"eV_against_the_top_on_the_structures_mesh": 0.0, "parting_Al1–H2_Å": 3.11, "bonded": "Al to 1 Al; H to 1 Al; I to 1 Al"}, "after": {"eV_against_the_top_on_the_structures_mesh": -0.15, "parting_Al1–H2_Å": 4.05, "bonded": "Al to 2 Al; H to 1 Al; I to 1 Al"}}, "at_the_top": {"bonds_to_the_slab_Å": {"Al1–Al(s)": [2.5], "H2–Al(s)": [1.63], "I3–Al(s)": [2.83]}, "own_bonds_Å": {"Al1–I3": 2.7, "Al1–I4": 2.51}, "bader_charge_e": -1.39, "bader_charges_e": {"Al1": 0.77, "H2": -0.72, "I3": -0.74, "I4": -0.71}, "work_function_eV": {"clean": 3.87, "with_it": 4.48}, "largest_move_of_a_slab_atom_Å": 0.49, "wavenumbers_cm-1": "37i 19 23 37 50 77 93 244 386 430 451 1660", "structure_Å": "Al1 0.00 0.00 2.45; H2 1.01 -2.89 1.92; I3 -2.53 -0.82 2.91; I4 1.08 0.98 4.49; Al(s) 0.34 -0.25 -0.01; Al(s) 0.92 -3.12 0.31; Al(s) -2.56 -1.23 0.12"}}, "notes": ["No barrier was sought between the gas and its adsorbed state."], "run_times": ["a search for a fragment's poses with the learned potential PET-MAD (94 atoms): 672 s on 16 vCPUs (Intel Xeon).", "a search for a step's saddles with the learned potential PET-MAD (94 atoms): 554 s on 16 vCPUs (AMD EPYC).", "rev-vdW-DF2 search for a saddle and its ends in our DFT code, with the learned potential PET-MAD choosing the steps, 2 runs (94 atoms): 430 to 2,285 s each on 16 vCPUs (Intel Xeon).", "rev-vdW-DF2 relaxation of a slab in our DFT code (90 atoms): 31 s on 16 vCPUs (AMD EPYC).", "rev-vdW-DF2 single point on a slab in our DFT code, with a search for lower electronic states, 3 runs (90 to 94 atoms): 43 to 650 s each on 16 vCPUs (AMD EPYC, Intel Xeon).", "r²SCAN+rVV10 single point on a slab in our DFT code, with a search for lower electronic states, 2 runs (90 to 94 atoms): 135 to 183 s each on 16 vCPUs (AMD EPYC).", "optB88-vdW single point on a slab in our DFT code, with a search for lower electronic states, 2 runs (90 to 94 atoms): 32 to 41 s each on 16 vCPUs (AMD EPYC).", "RPBE single point on a slab in our DFT code, with a search for lower electronic states, 2 runs (90 to 94 atoms): 40 to 42 s each on 16 vCPUs (AMD EPYC).", "searches for saddles and their ends with a learned potential, and not DFT (94 atoms): 6 s on one shared H100.", "rev-vdW-DF2 force constants of an adsorbate by finite differences in our DFT code (94 atoms): 332 s on 16 vCPUs (AMD EPYC)."]}